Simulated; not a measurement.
{"formula": "CsYZnSe3", "space_group": "Cmcm", "property": "the gap in a hybrid whose share of exact exchange follows the crystal's screening", "method": {"name": "a dielectric-dependent hybrid, starting from the crystal as relaxed in r²SCAN+rVV10", "program": "dft", "run_in": "DD-r²SCANH with spin–orbit coupling", "in_general": "DD-r²SCANH is r²SCAN with a share 1/ε∞ of exact exchange at every range. Elements beyond Ni bring spin–orbit coupling, except beside some lanthanides. Zero-point motion, narrowing wide gaps by up to 1 eV, is omitted. Allowing for both, over 39 solids (Riemelmoser et al., 2026, Nat. Commun. 17, 8323) its mean error was 0.1 eV for gaps under 4.5 eV and 0.4 above. HSE06 rivals it only below 2 eV. The DFT code gives the permittivity and the levels, and our own scripts find the band edges among them.", "caveats": ["This hybrid has no fitted number, but its authors chose r²SCAN as its base by agreement with measured band gaps, and this crystal may have been among those compared."]}, "structure": {"cell": {"a": 4.129, "b": 15.784, "c": 10.908}, "sites": [["Cs", "4c", 0, 0.2589, 0.25], ["Y", "4a", 0, 0, 0], ["Zn", "4c", 0, 0.5409, 0.25], ["Se", "4c", 0, 0.946, 0.25], ["Se", "8f", 0, 0.3807, 0.5587]], "relaxed_in": "r²SCAN+rVV10", "starting_structure": "a measured one from the Crystallography Open Database"}, "values": {"band_gap_by_DD-r²SCANH_in_eV": 3.62, "excess_of_the_least_direct_gap_over_the_band_gap_by_DD-r²SCANH_in_eV": 0.08, "electronic_permittivity_by_r²SCAN": 5.04}, "notes_on_the_results": {"notes": ["The DFT code calculated the crystal as relaxed in r²SCAN+rVV10, with no atom moved, in the dielectric-dependent hybrid DD-r²SCANH, which here is r²SCAN with 19.9% exact exchange at every range.", "That share is the inverse of the electronic permittivity, which by perturbation theory in r²SCAN is 5.04, the mean of the principal values 4.16, 5.46 and 5.49.", "Band gap in DD-r²SCANH, with spin–orbit coupling: 3.62 eV, indirect, from Γ to the zone-boundary point k = (0, 1, 0). The least direct gap is 3.70 eV, at Γ. Without the coupling the band gap is 3.72 eV. The change that the coupling makes was found on a coarser k-mesh. Here k is in the reciprocal axes of the conventional cell."]}, "run_times": {"this_calculation": ["r²SCAN DFPT permittivity and Born charges with their ground state (12 atoms, 81 k-points, 81-point k-mesh for the density and further k-points of its own for the field's response): 76 s on 16 vCPUs (Intel Xeon).", "r²SCAN-based global hybrid single point with band energies, 2 runs (12 atoms): 37 s (12 k-points, bands at 4 k-points) and 1.7 min (48 k-points, bands at 1 k-point) on 16 vCPUs (AMD EPYC).", "r²SCAN+SOC single point with band energies (12 atoms, 20 k-points, with a search for the band edges over many further k-points): 10 s on 16 vCPUs (AMD EPYC).", "r²SCAN-based global hybrid+SOC single point (12 atoms, 12 k-points): 2.7 min on 16 vCPUs (AMD EPYC).", "Together these used 1.7 vCPU-hours."]}}